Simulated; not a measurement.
{"material": "amorphous Al₅₈Si₃₆Zr₆ oxide", "family": "silicate glasses and oxynitrides", "design": {"base": "Al", "second": "Si", "second_percent": 36, "third": "Zr", "third_percent": 6, "fourth": null, "fourth_percent": 0, "nitrogen": 0}, "nominal_atomic_percent": {"Al": 21.4, "O": 63.1, "Si": 13.28, "Zr": 2.21}, "method": "The learned potential PET-MAD-S 1.6 cooled 6 melts of about 101 atoms (starting temperature 3600 to 4200 K) at 79 to 92 K/ps, with its pressure corrected to DFT's, to 45% of their starting temperature, and then to 300 K in a few ps. r²SCAN+rVV10 then relaxed each glass's atoms and volume at 0 K. Springs kept the hot anions from pairing. So fast a quench leaves more disorder than a real glass has, and the composition may really crystallise or unmix. VASP then calculated the cells in r²SCAN+rVV10 at one k-point, without spin. A cell counts as relaxed if no force is over 0.15 eV/Å. A learned potential proposes how the ions follow a strain or a field, and directions in which it slides are pinned. That can leave one cell's modulus a fifth too high. The moduli are Voigt's averages, an upper bound. Neighbours are counted within 1.32 times the cation's usual distance to its three nearest anions, and their means are over the cations. The mean bond length averages each kind of bond's median. The formation energy is from the elements' crystals and molecules, whose runs had their own cutoff and k-meshes, with no correction. The electrons' responses are plain r²SCAN's. The spectrum is of independent electrons on a finer mesh, with the empty bands raised by HSE06's shift. Tauc's line is fitted where α is 30,000 to 200,000 per cm, and no gap is given where it ends well below the cells' lowest transitions. The index is at 633 nm, from ε∞ in a finite field, with that spectrum's dispersion.", "check_against_measurements": {"summary": "Against measurements on dense films and bulk glasses of oxides and oxynitrides, this method's mean error, and its root-mean-square error in a change, were: density 1% low and 5% (45 cases); Young's modulus 18% low and 21% (29 cases); index 1% high and 3% (34 cases); dielectric constant κ 3% low and 37% (76 cases); Tauc gap 13% low and 23% (31 cases, and 1 with no value). Over amorphous materials of all sorts, they were 1% high and 2% for 50 bond lengths, and 1% high and 13% for 53 coordination numbers. No formation energy or thermal conductivity was compared.", "properties": {"density": {"bar": "met", "least_change_taken_as_resolved": "12%"}, "Young's modulus": {"bar": "missed, with an error in a change of 21% (23% among films), against a bar of 11% and 64% for predicting no change", "least_change_taken_as_resolved": "26%"}, "refractive index": {"bar": "missed, with an error in a change of 4.1% among films, against a bar of 3.5% and 19% for predicting no change", "least_change_taken_as_resolved": "7%"}, "dielectric constant κ": {"bar": "missed, with an error in a change of 37% (45% among films), against a bar of 15% and 90% for predicting no change", "least_change_taken_as_resolved": "57%"}, "Tauc gap": {"bar": "missed, with an error in a change of 23%, against a bar of 9% and 39% for predicting no change", "least_change_taken_as_resolved": "26%"}, "mean bond length": {"bar": "missed, with an error in a change of 2.7% among films, against a bar of 2% and 22% for predicting no change", "least_change_taken_as_resolved": "4%"}, "mean coordination number": {"bar": "missed, with an error in a change of 13% (15% among films), against a bar of 10% and 69% for predicting no change", "least_change_taken_as_resolved": "17%"}}}, "density_g_per_cm3": {"mean": 2.995, "standard_error": 0.05, "cells": 6}, "youngs_modulus_gpa": {"mean": 119.258, "standard_error": 5.974, "cells": 6}, "refractive_index": {"mean": 1.63, "standard_error": 0.015, "cells": 4}, "static_dielectric_constant": {"mean": 7.14, "standard_error": 0.381, "cells": 4}, "tauc_gap_ev": {"mean": 5.57, "standard_error": 0.212, "cells": 4}, "mean_coordination": {"mean": 4.451, "standard_error": 0.026, "cells": 6}, "mean_bond_length_angstrom": {"mean": 1.776, "standard_error": 0.005, "cells": 6}, "formation_energy_ev_per_atom": {"mean": -3.115, "standard_error": 0.004, "cells": 6}, "reuss_lower_bound_on_youngs_modulus_gpa": 113.247, "neighbours": {"Al": {"O": {"number": 4.523, "median_distance_angstrom": 1.805}}, "O": {"Al": {"number": 1.535, "median_distance_angstrom": 1.805}, "Si": {"number": 0.859, "median_distance_angstrom": 1.63}, "Zr": {"number": 0.209, "median_distance_angstrom": 2.157}}, "Si": {"O": {"number": 4.062, "median_distance_angstrom": 1.63}}, "Zr": {"O": {"number": 6.154, "median_distance_angstrom": 2.157}}}, "spectrum": {"note": "Near and below the gap it includes the defect states that so fast a quench leaves.", "photon_energy_ev": [4.6, 5.1, 5.6, 6.1, 6.6, 7.1, 7.6, 8.1, 8.6], "epsilon_2": [0.0, 0.0, 0.002, 0.031, 0.123, 0.391, 0.579, 0.83, 1.052]}, "notes_on_the_results": {"remarks": ["HSE06's highest filled and lowest empty levels at Γ, which may be a defect's, lie 5.49, 5.58, 5.51, 5.66 eV apart in the cells. It puts the six levels on each side of the gap 1.24 eV further apart, on average, than r²SCAN does.", "Tauc's line is fitted to the cells' mean r²SCAN spectrum of independent electrons, raised by that much, where α is 30,000 to 200,000 cm⁻¹. α first reaches 10,000 cm⁻¹ at 6.30 eV and 100,000 cm⁻¹ at 7.35 eV.", "The cells' own indices are 1.587, 1.647, 1.655, 1.631, and those cells' mean density is 2.965 g/cm³."]}, "run_times": ["melt and quench on the learned potential PET-MAD-S 1.6 (with VASP's single points, to correct its pressure), 6 runs (98 to 103 atoms): 4,995 to 6,305 s each on 4 vCPUs (AMD EPYC).", "r²SCAN+rVV10 relaxation in VASP, 6 runs (98 to 103 atoms): 166 to 470 s each on 16 vCPUs (AMD EPYC, Intel Xeon).", "r²SCAN response to a field in VASP, 4 runs (98 to 103 atoms): 455 to 1,171 s each on 16 vCPUs (AMD EPYC, Intel Xeon).", "r²SCAN response to a field in VASP (again, by damped steps, as the Born charges had missed their sum rule) (103 atoms): 1,535 s on 16 vCPUs (AMD EPYC).", "r²SCAN+rVV10 force constants in VASP, 4 runs (98 to 103 atoms): 218 to 701 s each on 16 vCPUs (AMD EPYC).", "r²SCAN+rVV10 elastic constants in VASP, 6 runs (98 to 103 atoms): 339 to 706 s each on 16 vCPUs (AMD EPYC, Intel Xeon).", "HSE06 levels in VASP, 4 runs (98 to 103 atoms): 73 to 135 s each on 16 vCPUs (AMD EPYC, Intel Xeon).", "r²SCAN optical spectrum in VASP, 4 runs (98 to 103 atoms): 193 to 466 s each on 16 vCPUs (AMD EPYC, Intel Xeon)."]}